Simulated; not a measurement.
{"formula": "MgCrRh6", "space_group": "P4/mmm", "property": "magnetic moments under pressure", "method": {"name": "r²SCAN, from cells of slightly less and more volume with the shape and atoms relaxed, at 0 K", "program": "dft", "known_error": "In our tests of r²SCAN on three strongly magnetic metals, the net moment's fall with pressure was within 12% of the measured one in two of them, but three times too small in YFe₂, and in 29 crystals whose d ln m/d ln V was 1 or more, another meta-GGA found no magnetic order in half, and typically differed by a factor of two in the rest."}, "notes": ["The remaining notes are on the crystal's structure and ground state.", "r²SCAN puts the magnetic metals Cr, Fe and Co too low in energy beside many of their compounds, so one that has been made can seem unstable, most of all where that element is among its competing phases.", "r²SCAN can give a metal moments that are too large, or that the real one lacks, and can choose the wrong order."], "structure": {"cell": {"a": 3.808, "c": 7.65}, "sites": [["Mg", "1a", 0, 0, 0], ["Cr", "1b", 0, 0, 0.5], ["Rh", "1c", 0.5, 0.5, 0], ["Rh", "1d", 0.5, 0.5, 0.5], ["Rh", "4i", 0, 0.5, 0.2587]], "relaxed_in": "r²SCAN", "starting_structure": "a calculated one from the Alexandria database"}, "values": {"log_moment_slope_with_log_volume": 1.45, "hydrostatic_bulk_modulus_GPa": 214}, "ground_state": {"method": "r²SCAN", "program": "dft", "energy_above_hull_meV_per_atom": 27, "magnetic_order": "antiferromagnetic"}, "notes_on_the_results": {"notes": ["With 2% less and more volume (steps of 0.02 in ln V), and the shape and atoms relaxed, in the same magnetic order, the pressure changes by +4.49 and −4.06 GPa, which is a bulk modulus of 214 GPa. Each 1% of volume changes a by 0.33% and c by 0.34%.", "The integral of the spin density's size, which is 0.43 μB per atom, changes by −2.95% when squeezed and by +2.86% when stretched, so d ln m/d ln V is 1.45."]}, "run_times": {"this_property": ["r²SCAN relaxation in a fixed cell, 5 runs (16 atoms, 392 k-points, spin-polarised): from 21 s to 36 s (both of those: 3 steps) on 16 vCPUs, summing to 2.2 min."]}}